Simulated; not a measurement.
{"formula": "Ca4Ce3NpN8", "space_group": "R-3m", "property": "refractive index and optical absorption", "method": {"name": "r²SCAN by independent particles, moved to HSE06's gap, without excitons, local fields, phonons or spin–orbit coupling", "program": "dft", "known_error": "We have no test on magnets, and in our tests on 54 other crystals with direct gaps over 1.2 eV, it missed the refractive index measured below the gap by 3% on average."}, "notes": ["Spin–orbit coupling, which is left out, splits a partly filled f shell, and may change the gap and this spectrum markedly.", "The onsets share the error of HSE06's gap. We have no test on such magnets, and in our tests on four magnetic dioxides of actinides HSE06 missed the measured gap by 0.3 eV on average.", "The remaining notes are on the crystal's structure and ground state.", "A partly filled 5f shell has several states in r²SCAN, and a calculation can end in one that is up to 0.1 eV per atom above the lowest, with another gap and another ranking of the magnetic orders.", "The ground state's moments on neptunium are the spins alone, without the orbital moments that spin–orbit coupling brings. The real moments on neptunium, and their order, may be quite different, or they may vanish.", "r²SCAN puts the filled 5f levels of neptunium too high and the empty ones too low, so the real gap may be much wider than r²SCAN's.", "With spin–orbit coupling a gap in r²SCAN is usually too narrow, so it needn't be nearer the real one than the gap without.", "r²SCAN can choose the wrong magnetic order, or give one to a crystal that really has none."], "caution": "Some of these results are doubtful; see the notes after them.", "structure": {"cell": {"a": 7.114, "c": 17.083}, "sites": [["Ca", "3a", 0, 0, 0], ["Ca", "9e", 0.5, 0, 0], ["Ce", "9d", 0.5, 0, 0.5], ["Np", "3b", 0, 0, 0.5], ["N", "6c", 0, 0, 0.2403], ["N", "18h", 0.1645, 0.8355, 0.5737]], "relaxed_in": "r²SCAN", "starting_structure": "a calculated one from the Alexandria database"}, "values": {"refractive_index_at_long_wavelengths": 2.73, "electronic_permittivity": 7.44, "refractive_index_at_589_nm": 3.2, "refractive_index_at_589_nm_by_polarisation": {"across c": 3.49, "along c": 2.52}, "birefringence_at_long_wavelengths": 0.284, "birefringence_at_589_nm": 0.987, "abbe_number": null, "onset_of_direct_absorption_at_1_per_μm_eV": 1.83, "onset_above_band_gap_eV": 0.07, "onset_of_direct_absorption_at_10_per_μm_eV": 1.98, "direct_absorption_at_589_nm_per_μm": 14, "efficiency_of_an_ideal_solar_cell_0.5_μm_thick_by_direct_absorption_percent": 25.6}, "ground_state": {"method": "r²SCAN", "program": "dft", "energy_above_hull_meV_per_atom": 1, "magnetic_order": "antiferromagnetic", "kind_of_order_is_decided_in_this_method": false}, "notes_on_the_results": {"notes": ["Every transition is moved up by 1.10 eV, which makes the least direct gap 1.76 eV, as in HSE06. That is also its band gap. The calculated cell, of 32 atoms, is nearly 8 copies of a smaller one, whose bands it folds together, so the least direct gap here may be an indirect gap of that smaller cell.", "The transition across r²SCAN's least direct gap is forbidden or nearly so: its Kane energy 2|p|²/m is under 0.01 eV. The first transition at that point whose mean Kane energy is 1 eV or more lies 2.96 eV higher.", "The polarisations' onsets lie close together: their spread, from where one reaches 1 per μm to where all do, is 0.02 eV.", "Up to 9 eV, the mean ε₂, smoothed by 0.1 eV, has peaks of 4.5 at 2.2 eV, 8.4 at 3.5 eV and 7.9 at 4.7 eV.", "Light of 589 nm lies above the direct gap, so the index there is the real part of a complex one, which we haven't tested and which can change fast with the wavelength. The mean index doesn't rise from 656 nm to 486, where it is 3.39 and 2.67, so it has no Abbe number.", "Sunlight (AM1.5G) offers 20.8 mA/cm² above the band gap of 1.76 eV, of which a film 500 nm thick on a mirror, with no reflection at its front, absorbs 19.1. With only the radiative loss of a perfect absorber with that gap, a film's efficiency would be 25.6%. That is as uncertain as the absorption near the edge.", "The shift exceeds the gap that it corrects, so the strength of the absorption near the edge is uncertain. Where that absorption is strong, the index is uncertain too, even at long wavelengths. In a magnet one shift for all transitions is crude, and those within an ion's own shell, which colour many such crystals, are missing. With Np, spin–orbit coupling could lower the edge by anything from almost nothing to about 1.2 eV, and no value from this spectrum is corrected for that. If p, d or f levels of Np form a band edge, spin–orbit coupling mixes them, which can brighten a weak or forbidden transition, though not one that parity forbids. r²SCAN misplaces the f levels of Ce and Np, so the transitions from or to them are unreliable.", "The order of its spins splits polarisations that the given structure makes alike, so the spread of the onsets is unsure, and the birefringence may owe something to that order.", "The remaining notes are on the crystal's structure and ground state.", "The magnetic order is undecided, since the states that were compared may fill their orbitals differently.", "The ground state's band edges weren't searched for again with spin–orbit coupling, so its gap with that may be too wide."]}, "run_times": {"this_property": ["HSE06 single point with band energies, with its SCF unconverged (32 atoms, 18 k-points, bands at 4 k-points, spin-polarised): 5.3 min on 16 vCPUs (Intel Xeon).", "HSE06 single point with band energies, 2 runs (32 atoms, 18 k-points, bands at 4 k-points, spin-polarised): 23 to 72 min each on 16 vCPUs (Intel Xeon).", "PBEsol+U single point, 2 runs (32 atoms, 4 k-points, spin-polarised): 44 s to 9.8 min each on 4 vCPUs (Intel Xeon).", "PBEsol+U search for the lowest filling of the orbitals (32 atoms, 4 k-points, spin-polarised, light settings): 5.1 min on 4 vCPUs (Intel Xeon).", "r²SCAN single point with independent-particle optics, with its SCF unconverged (32 atoms, 81 k-points, 239 empty bands, spin-polarised): 4.9 min on 16 vCPUs (Intel Xeon).", "r²SCAN single point with independent-particle optics (32 atoms, 81 k-points, 239 empty bands, k·p interpolation between the k-points, spin-polarised): 80 min on 32 vCPUs (Intel Xeon).", "r²SCAN single point with independent-particle optics (32 atoms, 81 k-points, 1 k-point for the optics, 178 empty bands, spin-polarised): 17 min on 16 vCPUs (Intel Xeon).", "Together these used 76 vCPU-hours."]}}